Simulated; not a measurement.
{"formula": "IrAs3", "space_group": "Im-3", "property": "point defect", "of": {"defect": "O on As's site"}, "method": {"name": "DD-RSH-CAM supercell at one k-point, with the atoms held where r²SCAN left them after a search in PBEsol, and corrected for its size", "program": "VASP 6.6.1, with our DFT code for the band gap and the permittivities, and pydefect 0.10.1 for the correction", "known_error": "Seventeen donors' levels were 0.19 eV from measured ones on average, but the six deeper than 0.1 eV were 0.4 off and the worst 1.7."}, "notes": ["Those differ slightly, which adds to the error of any difference between the runs, and can by itself fail a check.", "Charges from +1 to −3 were calculated, in a supercell of 64 atoms whose images lie 12.0 Å apart. There, at one mean-value k-point, away from Γ, VASP relaxed 21 defect structures with PBEsol, and then, with r²SCAN, the best at each charge that the defect held. A relaxation stops, often at its first step in the second functional, once it is predicted to gain under 4 meV more in the first or 8 meV in the second, and that gain is counted. One that runs out of steps may have up to 50 meV left. The size correction (after Kumagai and Oba) uses a static permittivity of 18.9, from our DFT code's perturbation theory with r²SCAN. That functional gives this crystal a direct gap of only 0.39 eV, so the permittivity is a rough one, from a coarse k-mesh that avoids the points of high symmetry.", "This method can miss carriers that trap themselves on low-spin Co in its oxides, so it may miss one on Ir here, and a shallow level may in truth be deep.", "Only the nearest neighbours are listed, so longer bonds may be left out.", "A shallow level's depth isn't the hybrid's own, since the model takes its mass and permittivity from the study in r²SCAN."], "caution": "Some of these results are doubtful; see the notes after them.", "values": {"host_band_gap_eV": 0.51, "stable_charges": [0, -1], "transition_levels": [{"charges": "0/-1", "above_valence_band_eV": 0.0, "below_conduction_band_eV": 0.51, "kind": "shallow acceptor"}]}, "structure": {"cell": {"a": 8.514}, "sites": [["Ir", "8c", 0.25, 0.25, 0.25], ["As", "24g", 0, 0.1451, 0.3479]], "relaxed_in": "r²SCAN", "starting_structure": "a measured one from the Crystallography Open Database"}, "ground_state": {"method": "r²SCAN", "program": "our DFT code", "energy_above_hull_meV_per_atom": 0, "magnetic_order": "none"}, "notes_on_the_results": {"notes": ["VASP then ran DD-RSH-CAM on five of the defect's structures and on the perfect cell, with the atoms held. Those are the states that were stable in r²SCAN or might become so, and the hybrid hasn't tested any other charge. The valence-band top is the perfect cell's highest level, moved by r²SCAN's step from its k-point to the true top, and the gap of 0.5 eV is DD-RSH-CAM's by our DFT code. These values leave out spin–orbit coupling, which widens the ground state's gap by 0.03 eV. DD-RSH-CAM's share of exact exchange falls from 100% at short range to 6% at long range, which is the inverse of the crystal's electronic permittivity, and is half way between at 0.4 Å. Where a band edge is made of d levels whose shell isn't full, DD-RSH-CAM's gap can be far too wide: by 1 to 3 eV in the monoxides from MnO to NiO (Liu et al., 2020, J. Phys.: Condens. Matter 32, 015502). In our tests it is 0.7 eV too wide in TiO₂, whose shell is empty, and in LiCoO₂, whose cobalt has no moment, it is 6.5 eV where HSE06 gives 4.2.", "As the Fermi level rises through the gap, the defect's charge goes from 0 to −1. (0/−1) is shallow: no deeper state of its hole was found, and a hydrogen-like model with a calculated band mass of 0.089 free-electron masses binds it by under 0.01 eV. No positive state was found to be stable in the gap (though the crossing (+1/−1) lies only 0.30 eV inside the valence band).", "Counting from the valence-band top, the study from r²SCAN's energies, in HSE06's gap of 0.8 eV, has (0/−1) at 0.00 eV. That puts (0/−1) 0.75 eV below HSE06's conduction-band bottom.", "At a charge of −1, it has 1 As at 1.85 Å and 2 Ir at 2.39 to 2.45 Å, where As had 2 Ir at 2.45 Å and 2 As at 2.47 to 2.59 Å (of which 1 As is now 4.24 Å away), and lies 0.6 Å off the site, and one As atom has moved 1.1 Å away from the defect's site.", "At a charge of −3, DD-RSH-CAM leaves a force of 0.9 eV/Å, net of any in the perfect cell, on an atom of a localised state that misses being stable by 0.40 eV, so that state might gain up to some tenths of an eV by relaxing.", "The remaining notes are on the crystal's structure and ground state.", "In r²SCAN, a gap as narrow as this crystal's is often half the real one, or less."]}, "run_times": {"this_property": ["Our DFT code, r²SCAN DFPT permittivity and Born charges with their ground state (16 atoms, 5×5×5 k-mesh, 9×9×9 k-mesh for the density and further k-points of its own for the field's response): 80 s on 16 vCPUs (AMD EPYC).", "Our DFT code, RPA@r²SCAN dielectric matrix at one q-point with its ground state (16 atoms, 2 k-points, 1,287 empty bands, 150 eV screening cutoff): 42 s on 16 vCPUs (AMD EPYC).", "Our DFT code, DD-RSH-CAM single point (16 atoms, 4×4×4 k-mesh): 76 s on 16 vCPUs (AMD EPYC).", "Our DFT code, r²SCAN single point (16 atoms, 3×3×3 k-mesh): 6 s on 4 vCPUs (AMD EPYC).", "Our DFT code, HSE06 single point (16 atoms, 4×4×4 k-mesh): 39 s on 16 vCPUs (AMD EPYC).", "Our DFT code, r²SCAN single point with band energies (16 atoms, 4×4×4 k-mesh, bands at 4 k-points): 13 s on 4 vCPUs (AMD EPYC).", "Our DFT code, r²SCAN DFPT permittivity and Born charges with their ground state (16 atoms, 3×3×3 k-mesh): 4.1 min on 16 vCPUs (AMD EPYC).", "Our DFT code, r²SCAN DFPT Γ-point phonons with their ground state (16 atoms, 3×3×3 k-mesh): 8.6 min on 16 vCPUs (AMD EPYC).", "pydefect, finite-size charge corrections, 26 runs: 2 to 3 s each on 4 vCPUs, summing to 53 s.", "Its runs, timed or not, include those on the perfect crystal, and the semilocal search for the defect's structures."]}}